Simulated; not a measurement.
{"formula": "Co2PtSi2", "space_group": "P4/mbm", "property": "band gap", "method": {"name": "HSE06, without phonons or spin–orbit coupling", "program": "dft", "known_error": "In our tests HSE06 closed several narrow gaps, of up to 0.3 eV, and an optical one of 0.75 eV. A zero can also be false where the real crystal has a lower symmetry."}, "notes": ["The remaining notes are on the crystal's structure and ground state.", "r²SCAN puts the magnetic metals Cr, Fe and Co too low in energy beside many of their compounds, so one that has been made can seem unstable, most of all where that element is among its competing phases.", "r²SCAN can give a metal moments that are too large, or that the real one lacks, and can choose the wrong order."], "values": {"band_gap_eV": 0.0, "sizes_of_the_largest_moments_within_atomic_spheres_μB": {"Co": 0.91, "Pt": 0.12}}, "structure": {"cell": {"a": 6.594, "c": 2.682}, "sites": [["Co", "4g", 0.1425, 0.6425, 0], ["Pt", "2b", 0, 0, 0.5], ["Si", "4h", 0.3518, 0.8518, 0.5]], "relaxed_in": "r²SCAN", "starting_structure": "a calculated one from the Alexandria database"}, "ground_state": {"method": "r²SCAN", "program": "dft", "energy_above_hull_meV_per_atom": 124, "band_gap_eV": 0.0, "band_gap_with_spin_orbit_eV": 0.0, "magnetic_order": "antiferromagnetic"}, "run_times": {"this_property": ["HSE06 single point with band energies (20 atoms, 90 k-points, bands at 8 k-points, spin-polarised): 1.8 min on 16 vCPUs (AMD EPYC).", "HSE06 single point (20 atoms, 90 k-points, spin-polarised): 87 s on 16 vCPUs (AMD EPYC).", "Together these used 52 vCPU-minutes."]}}